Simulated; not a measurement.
{"series": "CHCHNH* → CHCHN* + H*, on the clean faces of conductors", "what_changes": "the face", "about": "These values are gathered from the members' own records, and the series may have further members that aren't given here. A pair of members is compared in the methods that have both. The methods disagree on it if two put it in opposite orders, each by more than any stated margin, and it's otherwise too close to tell if one is within that margin. Signs are counted likewise. A percentage is null where the mean size is within the margin. Agreement between methods doesn't show that they're right.", "quantities": [{"quantity": "the reaction's energy, in eV", "methods_and_checks": ["Plane-wave PAW DFT. rev-vdW-DF2 made the structures and vibrations, from starts that learned potentials proposed, and r²SCAN+rVV10, optB88-vdW and RPBE are single points on those structures. optB88-vdW is close kin to rev-vdW-DF2, so their agreement shows little, and RPBE has no dispersion, so it binds large fragments too weakly. A star marks what is adsorbed. Each fragment is alone in its cell on a clean face, where a film that grows is crowded and rough. Energies are electronic, with no zero-point energy unless they say so. Against 9 binding energies of H, O and small molecules on Ru, Rh and Ir, derived from measurements, the mean absolute error was 0.33 eV (29% of the mean size) in rev-vdW-DF2, 0.49 (43%) in r²SCAN+rVV10, 0.33 (29%) in optB88-vdW and 0.29 (25%) in RPBE. In rev-vdW-DF2, all of them were too strong. RPBE's error is mostly that of NH₃ and two alkanes, which it binds too weakly or not at all. In rev-vdW-DF2, 7 differences between them of over 0.2 eV (0.61 on average) were 25% off, and 100% had the right sign. So rev-vdW-DF2 missed our pass mark (0.2 eV and 25%, with differences under 50% off and 85% right in sign). Trends between faces are barely tested. No measured case had a halogen, a precursor or a large ligand, or was on Mo or a compound."], "members": [{"member": "CoSi₂(110)", "rev-vdW-DF2": 0.26, "r²SCAN+rVV10": 0.31, "optB88-vdW": 0.24, "RPBE": 0.35}, {"member": "NiAl(100)", "rev-vdW-DF2": -0.2, "r²SCAN+rVV10": -0.18, "optB88-vdW": -0.3, "RPBE": -0.14}, {"member": "NiAl(110)", "rev-vdW-DF2": 0.2, "r²SCAN+rVV10": 0.04, "optB88-vdW": 0.29, "RPBE": 0.45}, {"member": "NiSi(010)", "rev-vdW-DF2": 0.2, "r²SCAN+rVV10": 0.18, "optB88-vdW": 0.19, "RPBE": 0.35}, {"member": "NiSi₂(111)", "rev-vdW-DF2": 0.59, "r²SCAN+rVV10": 0.58, "optB88-vdW": 0.56, "RPBE": 0.73}, {"member": "Ni₂Al₃(10-11)", "rev-vdW-DF2": 0.1, "r²SCAN+rVV10": 0.02, "optB88-vdW": 0.02, "RPBE": 0.31}], "agreement": {"margin": 0.05, "all methods but RPBE": {"on_each_member's_sign": {"agree": 4, "disagree": 0, "too_close_to_tell": 2}, "on_each_pair's_order": {"agree": 11, "disagree": 1, "too_close_to_tell": 3}}, "all methods": {"on_each_member's_sign": {"agree": 4, "disagree": 0, "too_close_to_tell": 2}, "on_each_pair's_order": {"agree": 9, "disagree": 2, "too_close_to_tell": 4}}, "r²SCAN+rVV10 against rev-vdW-DF2": {"on_each_member's_sign": {"agree": 4, "disagree": 0, "too_close_to_tell": 2}, "on_each_pair's_order": {"agree": 13, "disagree": 0, "too_close_to_tell": 2}, "mean_difference": -0.0333, "mean_absolute_difference_as_percent_of_the_mean_size": 21.9, "mean_absolute_difference_in_changes_between_members_as_percent_of_their_mean_size": 30.7}, "optB88-vdW against rev-vdW-DF2": {"on_each_member's_sign": {"agree": 5, "disagree": 0, "too_close_to_tell": 1}, "on_each_pair's_order": {"agree": 12, "disagree": 0, "too_close_to_tell": 3}, "mean_difference": -0.025, "mean_absolute_difference_as_percent_of_the_mean_size": 21.3, "mean_absolute_difference_in_changes_between_members_as_percent_of_their_mean_size": 26.4}, "RPBE against rev-vdW-DF2": {"on_each_member's_sign": {"agree": 6, "disagree": 0}, "on_each_pair's_order": {"agree": 10, "disagree": 1, "too_close_to_tell": 4}, "mean_difference": 0.15, "mean_absolute_difference_as_percent_of_the_mean_size": 58.1, "mean_absolute_difference_in_changes_between_members_as_percent_of_their_mean_size": 29.8}}}, {"quantity": "the barrier, as the rise from the reactants to the highest of them, the top and the products, in eV", "methods_and_checks": ["Plane-wave PAW DFT. rev-vdW-DF2 made the structures and vibrations, from starts that learned potentials proposed, and r²SCAN+rVV10, optB88-vdW and RPBE are single points on those structures. optB88-vdW is close kin to rev-vdW-DF2, so their agreement shows little, and RPBE has no dispersion, so it binds large fragments too weakly. A star marks what is adsorbed. Each fragment is alone in its cell on a clean face, where a film that grows is crowded and rough. Energies are electronic, with no zero-point energy unless they say so. Against 15 barriers of small molecules on Ru, Rh, Ir and NiAl, derived from measurements (three are those of functionals that match molecular beams, one of them RPBE), the mean absolute error was 0.41 eV (46% of the mean size) in rev-vdW-DF2, 0.50 (55%) in r²SCAN+rVV10, 0.35 (39%) in optB88-vdW and 0.16 (18%) in RPBE. On average rev-vdW-DF2 put the 7 from the gas 0.56 eV (77%) too low, the 5 splittings on the surface 0.29 eV (31%) too low and the 3 recombinations 0.28 eV (22%) too high. In rev-vdW-DF2, 29 differences between them of over 0.2 eV (0.87 on average) were 58% off, and 86% had the right sign. So rev-vdW-DF2 missed our pass mark (0.2 eV and 25%, with differences under 50% off and 85% right in sign). RPBE met it. Trends between faces are barely tested. No measured case had a halogen, a precursor or a large ligand, or was on Mo or a silicide."], "members": [{"member": "CoSi₂(110)", "rev-vdW-DF2": 1.43, "r²SCAN+rVV10": 1.48, "optB88-vdW": 1.47, "RPBE": 1.43}, {"member": "NiAl(100)", "rev-vdW-DF2": 1.35, "r²SCAN+rVV10": 1.48, "optB88-vdW": 1.35, "RPBE": 1.4}, {"member": "NiAl(110)", "rev-vdW-DF2": 1.32, "r²SCAN+rVV10": 1.29, "optB88-vdW": 1.4, "RPBE": 1.6}, {"member": "NiSi(010)", "rev-vdW-DF2": 1.17, "r²SCAN+rVV10": 1.23, "optB88-vdW": 1.17, "RPBE": 1.23}, {"member": "NiSi₂(111)", "rev-vdW-DF2": 1.18, "r²SCAN+rVV10": 1.22, "optB88-vdW": 1.23, "RPBE": 1.37}, {"member": "Ni₂Al₃(10-11)", "rev-vdW-DF2": 1.7, "r²SCAN+rVV10": 1.76, "optB88-vdW": 1.72, "RPBE": 1.9}], "agreement": {"margin": 0.05, "all methods but RPBE": {"on_each_member's_sign": {"agree": 6, "disagree": 0}, "on_each_pair's_order": {"agree": 12, "disagree": 0, "too_close_to_tell": 3}}, "all methods": {"on_each_member's_sign": {"agree": 6, "disagree": 0}, "on_each_pair's_order": {"agree": 10, "disagree": 2, "too_close_to_tell": 3}}, "r²SCAN+rVV10 against rev-vdW-DF2": {"on_each_member's_sign": {"agree": 6, "disagree": 0}, "on_each_pair's_order": {"agree": 12, "disagree": 0, "too_close_to_tell": 3}, "mean_difference": 0.0517, "mean_absolute_difference_as_percent_of_the_mean_size": 4.5, "mean_absolute_difference_in_changes_between_members_as_percent_of_their_mean_size": 25.4}, "optB88-vdW against rev-vdW-DF2": {"on_each_member's_sign": {"agree": 6, "disagree": 0}, "on_each_pair's_order": {"agree": 13, "disagree": 0, "too_close_to_tell": 2}, "mean_difference": 0.0317, "mean_absolute_difference_as_percent_of_the_mean_size": 2.3, "mean_absolute_difference_in_changes_between_members_as_percent_of_their_mean_size": 16.6}, "RPBE against rev-vdW-DF2": {"on_each_member's_sign": {"agree": 6, "disagree": 0}, "on_each_pair's_order": {"agree": 10, "disagree": 1, "too_close_to_tell": 4}, "mean_difference": 0.13, "mean_absolute_difference_as_percent_of_the_mean_size": 9.6, "mean_absolute_difference_in_changes_between_members_as_percent_of_their_mean_size": 57.7}}}]}